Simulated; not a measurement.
{"formula": "Sr2AgCuSe2F2", "space_group": "P-4m2", "property": "Seebeck coefficient against doping and temperature", "of": {"carriers": "holes"}, "method": {"name": "Boltzmann equation at a constant relaxation time, on r²SCAN's bands with spin–orbit coupling", "program": "The DFT code and BoltzTraP2 26.3.1", "known_error": "In our only tests with gaps over 1 eV in r²SCAN, on three oxides and TiCoSb, whose gaps reach 2.2 eV, it fell short of all 14 measured coefficients, typically by a third. Our checks add no k-points between the lines that a note describes, so a value can occasionally be off by several times what they show, above all where many bands cross near an edge, as in a supercell."}, "notes": ["Each mass is that of one parabolic band with as many holes and the same conductivity or Seebeck coefficient.", "While one sign of carrier conducts, the coefficient depends on how the relaxation time changes with energy, and not on its length. The second set of values has scattering in proportion to the density of states, which in doped crystals missed measurements by more, nearly always falling short, and sometimes had the wrong sign.", "The highest power factor is sought among the dopings of 10¹⁷ to 10²¹ per cm³ that give the coefficient the carriers' own sign, and leave the Fermi level within 0.5 eV of the gap.", "Doping only moves the Fermi level in the static crystal's bands, which is crude at 10²¹ per cm³. Phonon drag and polarons are left out, and whether the crystal can be so doped or so heated isn't calculated.", "The remaining notes are on the crystal's structure and ground state.", "r²SCAN puts Cu's and Ag's filled d levels too high, so such a compound's gap is typically 0.6 to 1.1 eV too narrow, and can close."], "caution": "Some of these results are doubtful; see the notes after them.", "structure": {"cell": {"a": 4.11, "c": 9.107}, "sites": [["Ag", "1a", 0, 0, 0], ["Sr", "2g", 0, 0.5, 0.3463], ["Cu", "1b", 0.5, 0.5, 0], ["Se", "2g", 0, 0.5, 0.815], ["F", "1c", 0.5, 0.5, 0.5], ["F", "1d", 0, 0, 0.5]], "relaxed_in": "r²SCAN", "starting_structure": "a calculated one from the Open Quantum Materials Database"}, "values": {"net_doping_per_cm3": [1e+18, 1e+19, 1e+20, 1e+21], "seebeck_coefficient_microvolt_per_K": {"300 K": [578, 382, 200, 74], "600 K": [686, 488, 294, 119], "900 K": [733, 536, 339, 149]}, "seebeck_coefficient_with_scattering_by_density_of_states_microvolt_per_K": {"300 K": [514, 318, 137, 50], "600 K": [620, 423, 232, 81], "900 K": [666, 480, 285, 107]}, "seebeck_coefficient_by_axis_microvolt_per_K": {"a": {"300 K": [579, 382, 200, 74], "600 K": [686, 488, 294, 118], "900 K": [733, 535, 338, 148]}, "c": {"300 K": [504, 310, 162, 151], "600 K": [756, 560, 380, 224], "900 K": [801, 638, 442, 244]}}, "conductivity_over_relaxation_time_1e18_per_ohm_m_s": {"300 K": [0.023, 0.22, 2.1, 18], "600 K": [0.019, 0.19, 1.9, 17], "900 K": [0.017, 0.17, 1.6, 15]}, "conductivity_over_relaxation_time_by_axis_1e18_per_ohm_m_s": {"a": {"300 K": [0.034, 0.33, 3.1, 27], "600 K": [0.028, 0.28, 2.8, 25], "900 K": [0.025, 0.25, 2.4, 22]}, "c": {"300 K": [0.00022, 0.0021, 0.014, 0.14], "600 K": [0.00017, 0.0017, 0.017, 0.23], "900 K": [0.00024, 0.0023, 0.024, 0.29]}}, "undoped_seebeck_coefficient_microvolt_per_K": {"900 K": -536}, "undoped_seebeck_coefficient_with_scattering_by_density_of_states_microvolt_per_K": {"900 K": -819}, "undoped_seebeck_coefficient_by_axis_microvolt_per_K": {"a": {"900 K": -444}, "c": {"900 K": -888}}, "undoped_conductivity_over_relaxation_time_1e18_per_ohm_m_s": {"900 K": 0.00077}, "undoped_conductivity_over_relaxation_time_by_axis_1e18_per_ohm_m_s": {"a": {"900 K": 0.00092}, "c": {"900 K": 0.00048}}, "undoped_carriers_of_each_sign_per_cm3": {"900 K": 8300000000000000.0}, "fermi_level_below_the_valence_band_top_eV": {"300 K": [-0.11, -0.05, 0.02, 0.15], "600 K": [-0.28, -0.16, -0.04, 0.13], "900 K": [-0.48, -0.3, -0.12, 0.1]}, "conductivity_mass_in_electron_masses": {"300 K": [1.3, 1.3, 1.3, 1.6], "600 K": [1.5, 1.5, 1.5, 1.7], "900 K": [1.7, 1.7, 1.7, 1.9]}, "seebeck_mass_in_electron_masses": {"300 K": [1.9, 1.9, 2.1, 2.5], "600 K": [2.2, 2.2, 2.3, 2.2], "900 K": [2.1, 2.1, 2.1, 2.0]}, "highest_power_factor_over_relaxation_time_1e10_W_per_m_K2_s": {"300 K": 11, "600 K": 25, "900 K": 34}, "doping_at_that_power_factor_per_cm3": {"300 K": 6e+20, "600 K": 6e+20, "900 K": 7e+20}, "seebeck_coefficient_at_that_power_factor_microvolt_per_K": {"300 K": 102, "600 K": 158, "900 K": 177}, "gap_of_these_bands_eV": 1.47}, "ground_state": {"method": "r²SCAN", "program": "dft", "energy_above_hull_meV_per_atom": 29, "magnetic_order": "none"}, "notes_on_the_results": {"notes": ["The bands have a gap of 1.47 eV, against a gap of 1.53 eV without spin–orbit coupling.", "Within 0.3 eV of their top, the valence bands have maxima at Γ (one valley) and at Γ (one valley, 0.10 eV lower).", "The sums count the calculated bands' states within 1.2 eV of the band edges, with BoltzTraP2's limit on the Fermi function's argument (fd._FD_XMAX) set to 60. For the second set, our script finds the mean squared velocity at each energy in bins of 0.005 meV, on up to eight randomly shifted k-meshes.", "BoltzTraP2 interpolated the bands from 491 k-points that symmetry leaves distinct, and misses further points near the edges by about 1 meV. The crystal's lattice planes lie up to 9.1 Å apart, so each k-point near a band edge was put on a line of 16 across the zone, at right angles to those planes. As a check, the sums were repeated with lines of half as many, and with a Fourier series that is smoother from one line to the next, each time with other random shifts. That changes the given tables of Seebeck coefficients and conductivities by 1% or less, with a coefficient's size taken as at least 86 μV/K and at most 500.", "At 900 K and light doping, the undoped crystal's own electrons and holes shrink the second set's values. Those values then hang on the gap.", "The undoped values hang on the gap, and the coefficient above all on the assumption that electrons and holes have the same relaxation time. At 900 K they hold only for a perfect crystal, since a real one's defects can outnumber so few carriers. At 300 and 600 K so few carriers cross the gap that they aren't given.", "The values without an axis are for grains of all orientations side by side. It can conduct under 5% as well along c as it does at best, so the coefficient there is of little use, and a few carriers of the other sign can set it."]}, "run_times": {"this_property": ["r²SCAN+SOC single point with band energies, 3 runs (8 atoms, 64 k-points): from 11 s (bands at 52 k-points) to 26 s (bands at 66 k-points) on 16 vCPUs, summing to 63 s.", "r²SCAN+SOC single point with band energies, 2 runs (8 atoms, 64 k-points): 1.9 min (bands at 181 k-points) and 4.5 min (bands at 182 k-points) on 4 vCPUs (Intel Xeon).", "BoltzTraP2, band interpolation and Boltzmann transport, 3 runs (8 atoms, 10 bands): from 16 s (491 irreducible k-points) to 18 s (265 irreducible k-points) on 4 vCPUs (AMD EPYC), summing to 52 s.", "BoltzTraP2, band interpolation and search for valleys (8 atoms, 10 bands, 134 irreducible k-points): 3 s on 4 vCPUs (AMD EPYC).", "Together these used 46 vCPU-minutes."]}}